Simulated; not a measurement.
{"formula": "BaPdCl4", "space_group": "Pbcn", "property": "vacancy", "of": {"defect": "Cl vacancy", "charge": 0}, "method": {"name": "r²SCAN+rVV10 supercell, relaxed in a fixed cell", "program": "dft", "known_error": "In 25 pure metals the vacancy's energy was 0.3 eV from the measured one on average and up to 1.1 eV off, and five vacancies other than O's in compounds with a gap were 0.2 to 1.1 eV too low; no alloy or metallic compound was checked, and of magnetic compounds only two oxides, whose O vacancies were 0.3 and 0.9 eV too high."}, "notes": ["Only the neutral defect was calculated, though in a crystal with a gap a charged one may cost less.", "An element's sites are numbered in the order in which the structure lists them.", "The remaining notes are on the crystal's structure and ground state.", "In our tests on compounds of Rh, Ir, Pd, Pt or Au with oxygen or a halogen, the gap in r²SCAN+rVV10 was typically 30 to 50% narrower than HSE06's, which may itself be too wide."], "values": {"formation_energy_with_its_atom_put_in_its_element_eV": null, "element_as": null, "change_of_net_moment_muB": null}, "structure": {"cell": {"a": 6.849, "b": 12.544, "c": 7.408}, "sites": [["Ba", "4c", 0, 0.352, 0.25], ["Pd", "4a", 0, 0, 0], ["Cl", "8d", 0.1094, 0.1734, 0.5318], ["Cl", "8d", 0.2057, 0.4361, 0.6085]], "relaxed_in": "r²SCAN+rVV10", "starting_structure": "a measured one from the Crystallography Open Database"}, "ground_state": {"method": "r²SCAN+rVV10", "program": "dft", "energy_above_hull_meV_per_atom": 16, "magnetic_order": "none"}, "notes_on_the_results": {"notes": ["Its energy isn't settled. Of the 51 atoms over 5.0 Å away, it moves 1 by more than the 0.5 Å that is allowed. The largest such move is Cl's 0.65 Å, so the supercell may be too small for it, or the crystal unstable. In a supercell of 72 atoms that repeats every 10.1 Å, the calculation gave 2.54 eV for the vacancy on Cl2, against Cl₂ molecules. The cell's net moment changed by 1.00 μB. A lone vacancy's energy in this crystal may be very different, so nothing here counts as a value. A learned potential (PET-OMat) gave DFT its first guess."]}, "run_times": {"this_property": ["The learned potential PET-OMat, relaxations of a supercell with a vacancy (71 atoms, 2 defect positions): 68 s on 16 vCPUs (AMD EPYC).", "r²SCAN+rVV10 relaxation in a fixed cell, 9 runs (4 k-points): from 46 s (72 atoms, 8 steps) to 78 s (71 atoms, spin-polarised, 5 steps) on 16 vCPUs (AMD EPYC), summing to 9.2 min.", "r²SCAN+rVV10 single point, 14 runs: from 11 s (24 atoms, 36 k-points) to 92 s (71 atoms, 12 k-points, spin-polarised) on 16 vCPUs (AMD EPYC), summing to 11 min.", "r²SCAN+rVV10 single point (24 atoms, 12 k-points): 18 s on 4 vCPUs (AMD EPYC).", "Together these used 5.8 vCPU-hours.", "Its runs, timed or not, include those on the perfect crystal, but not any shared ones behind its element's energy."]}}